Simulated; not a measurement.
{"formula": "ZrO2", "space_group": "P2_1/c", "property": "a dopant's or impurity's charge states, levels and formation energy", "of": {"defect": "Se on O's site", "site": ["O", "4e", 0.4311, 0.167, 0.6554]}, "series": ["Guests on O's site in ZrO2 (P2_1/c)", "Se on O's site in different crystals"], "results": {"r²SCAN": {"method": {"name": "r²SCAN supercell at one k-point, searched from several starting structures in PBEsol, with more supplied afterwards, corrected for its size, and set against HSE06's band edges, with the energies of the states that are stable or nearly so from a larger supercell of 144 atoms", "program": "VASP 6.6.1 for the supercells and the alignment of the band edges, and our DFT code for the host's permittivities, gap in HSE06 and competing phases, with our own scripts for the search, the relaxations and the size correction", "known_error": "As it's run here, against 16 measured levels of s and p elements on a site (12 in Si or Ge), this method was 0.09 eV off on average, or 7% of the gap (34% at worst), where guessing mid-gap is 31% off. That passed our mark. It gave no value for 2 more. The tests of the method as it's run here weren't blind: the calculation, and our rules for which values count, were refined after results on those cases had been seen, though nothing was fitted to them. Formation energies were checked only for 8 interstitial 3d metals in Si, and were 0.43 eV (16%) from measured ones on average, and mostly too low.", "formation_energies": "They are VASP's, all lowered by 0.11 eV, which is our DFT code's difference from it on single points at a charge of 0, each with its own elements. That is because VASP's PAW files here are lighter. At a charge of +8 the shifted energy still lies about 0.30 eV above our DFT code's."}, "values": {"host_band_gap_in_HSE06_eV": 5.21, "stable_charges": [8, 6, 4, 2, 0, -2], "further_charges_may_be_stable": true, "transition_levels": [{"charges": "+8/+6", "above_valence_band_eV": 0.21, "below_conduction_band_eV": 5.0}, {"charges": "+6/+4", "above_valence_band_eV": 0.86, "below_conduction_band_eV": 4.34}, {"charges": "+4/+2", "above_valence_band_eV": 1.64, "below_conduction_band_eV": 3.57}, {"charges": "+2/0", "above_valence_band_eV": 2.26, "below_conduction_band_eV": 2.94}, {"charges": "0/-2", "above_valence_band_eV": 5.17, "below_conduction_band_eV": 0.04}], "formation_energy_with_fermi_level_at_valence_band_top_eV": {"+8": -6.89, "+7": -6.08, "+6": -6.47, "+5": -5.29, "+4": -4.75, "+3": -2.87, "+2": -1.47, "+1": 1.05, "0": 3.06, "-1": 8.31, "-2": 13.4}, "formation_energy_with_fermi_level_in_mid_gap_eV": 3.06, "growth_for_these_energies": {"favours_the_defect": "most", "chemical_potentials_from_elements_at_0_K_eV": {"Se": -1.51, "O": -4.76}, "in_equilibrium_with": ["solid ZrSe₂ from the Materials Project"]}, "capture_of_a_carrier": {"charge_before": 2, "captures": "electron", "zero_phonon_line_eV": 2.69, "relaxation_energy_eV": 2.1, "mean_phonon_energy_meV": null, "huang_rhys_factor": null, "classical_barrier_to_nonradiative_capture_eV": null, "emission_peak_if_radiative_eV": null, "emission_width_at_300_K_eV": null}}, "bader_charges": {"method": "Bader's partition of r²SCAN's density in our DFT code, on VASP's structures and spins, in units of e. They are usually much smaller than formal charges.", "by_the_cell's_charge": {"+8": {"guest": 2.9, "atom_that_it_replaces": -1.32, "nearest_neighbours": [{"element": "O", "count": 6, "mean_charge": -1.21, "in_the_perfect_crystal": -1.34}]}, "+6": {"guest": 1.94, "atom_that_it_replaces": -1.32, "nearest_neighbours": [{"element": "O", "count": 4, "mean_charge": -1.21, "in_the_perfect_crystal": -1.33}]}, "+4": {"guest": 0.9, "atom_that_it_replaces": -1.32, "nearest_neighbours": [{"element": "O", "count": 3, "mean_charge": -1.21, "in_the_perfect_crystal": -1.32}]}, "+2": {"guest": -0.08, "atom_that_it_replaces": -1.32, "nearest_neighbours": [{"element": "O", "count": 2, "mean_charge": -1.23, "in_the_perfect_crystal": -1.32}]}, "0": {"guest": -1.03, "atom_that_it_replaces": -1.32, "nearest_neighbours": [{"element": "Zr", "count": 4, "mean_charge": 2.59, "in_the_perfect_crystal": 2.69}, {"element": "O", "count": 7, "mean_charge": -1.34, "in_the_perfect_crystal": -1.35}]}, "−2": {"guest": -1.16, "atom_that_it_replaces": -1.32, "nearest_neighbours": [{"element": "Zr", "count": 4, "mean_charge": 2.44, "in_the_perfect_crystal": 2.69}, {"element": "O", "count": 5, "mean_charge": -1.34, "in_the_perfect_crystal": -1.34}]}}}, "second_code": {"method": "Our DFT code repeated the stable states in r²SCAN as single points on VASP's structures and spins, with its own PAW files and its own energies of the elements. It then searched each for a lower electronic state, with the spin free and the atoms held. The structures, the band edges, any change in a larger supercell and any hydrogen-like estimate are taken from the first calculation, so those aren't checked.", "levels_above_valence_band": {"(+8/+6)": {"VASP_eV": 0.21, "dft_eV": 0.27, "difference_as_percent_of_the_gap": 1.1}, "(+6/+4)": {"VASP_eV": 0.86, "dft_eV": 0.92, "difference_as_percent_of_the_gap": 1.1}, "(+4/+2)": {"VASP_eV": 1.64, "dft_eV": 1.66, "difference_as_percent_of_the_gap": 0.5}, "(+2/0)": {"VASP_eV": 2.26, "dft_eV": 2.28, "difference_as_percent_of_the_gap": 0.2}, "(0/−2)": {"VASP_eV": 5.17, "dft_eV": 5.16, "difference_as_percent_of_the_gap": -0.2}}, "formation_energy_from_the_elements_in_mid_gap": {"VASP_eV": 6.42, "dft_eV": 6.31, "difference_as_percent": -1.7}, "search_by_charge": {"+8": "It found no state more than 0.05 eV lower.", "+6": "It found no state more than 0.05 eV lower.", "+4": "It found no state more than 0.05 eV lower.", "+2": "It found no state more than 0.05 eV lower.", "0": "It found no state more than 0.05 eV lower.", "−2": "It found no state more than 0.05 eV lower."}}, "g0w0": {"method": "Our DFT code ran G₀W₀ from r²SCAN, without spin–orbit coupling, on the host's own cell, with a k-mesh of 3×3×3, and on the defect's closed shells, with the supercell's 72 sites and one k-point. A closed shell's quasiparticle gives the level with the atoms held, and our own code corrects that for the cell's size, taking its charge as a point. VASP's energy of the relaxation that follows is added where an electron leaves, and subtracted where one arrives. A level that takes several electrons at once is the mean of its steps. These levels weren't converged in the cell's size or checked against measurements, and a d or f level can depend strongly on the functional from which G₀W₀ starts.", "host's_gap_eV": 5.5, "levels": {"(+6/+4)": {"r²SCAN's_level_as_percent_of_HSE06's_gap": 17, "G₀W₀'s_level_above_its_valence_band_eV": 0.77, "as_percent_of_its_gap": 14, "steps": [{"from_charge": 6, "to_charge": 5, "G₀W₀'s_level_with_the_atoms_held_eV": 3.44, "r²SCAN's_relaxation_energy_eV": 2.17, "change_in_a_larger_supercell_eV": 0.01}, {"from_charge": 4, "to_charge": 5, "G₀W₀'s_level_with_the_atoms_held_eV": -0.45, "r²SCAN's_relaxation_energy_eV": 0.77, "change_in_a_larger_supercell_eV": -0.07}]}, "(+4/+2)": {"r²SCAN's_level_as_percent_of_HSE06's_gap": 31, "G₀W₀'s_level_above_its_valence_band_eV": 1.66, "as_percent_of_its_gap": 30, "steps": [{"from_charge": 4, "to_charge": 3, "G₀W₀'s_level_with_the_atoms_held_eV": 3.57, "r²SCAN's_relaxation_energy_eV": 1.49, "change_in_a_larger_supercell_eV": -0.09}, {"from_charge": 2, "to_charge": 3, "G₀W₀'s_level_with_the_atoms_held_eV": 0.52, "r²SCAN's_relaxation_energy_eV": 0.79, "change_in_a_larger_supercell_eV": 0.01}]}, "(+2/0)": {"r²SCAN's_level_as_percent_of_HSE06's_gap": 43, "G₀W₀'s_level_above_its_valence_band_eV": 2.33, "as_percent_of_its_gap": 42, "steps": [{"from_charge": 2, "to_charge": 1, "G₀W₀'s_level_with_the_atoms_held_eV": 4.77, "r²SCAN's_relaxation_energy_eV": 2.1}, {"from_charge": 0, "to_charge": 1, "G₀W₀'s_level_with_the_atoms_held_eV": 1.11, "r²SCAN's_relaxation_energy_eV": 0.91, "change_in_a_larger_supercell_eV": -0.04}]}}}}, "HSE06": {"method": {"name": "HSE06 supercell at one k-point, with the atoms relaxed from where r²SCAN left them after a search in PBEsol, and from the structures that were supplied afterwards, and corrected for its size, with r²SCAN's changes of energy in a larger supercell of 144 atoms", "program": "Our DFT code, after the semilocal runs in VASP 6.6.1, with our own scripts for the search, the relaxations and the size correction", "known_error": "As it's run here, against 18 measured levels of s and p elements on a site (13 in Si or Ge), this method was 0.08 eV off on average, or 9% of the gap (36% at worst), and mostly too high, where guessing mid-gap is 32% off. That passed our mark. The tests of the method as it's run here weren't blind: the calculation, and our rules for which values count, were refined after results on those cases had been seen, though nothing was fitted to them."}, "values": {"host_band_gap_eV": 5.29, "stable_charges": [8, 6, 4, 2, 0, -1], "further_charges_may_be_stable": true, "transition_levels": [{"charges": "+8/+6", "above_valence_band_eV": 0.5, "below_conduction_band_eV": 4.79}, {"charges": "+6/+4", "above_valence_band_eV": 1.01, "below_conduction_band_eV": 4.28}, {"charges": "+4/+2", "above_valence_band_eV": 1.77, "below_conduction_band_eV": 3.52}, {"charges": "+2/0", "above_valence_band_eV": 2.4, "below_conduction_band_eV": 2.89}, {"charges": "0/-1", "above_valence_band_eV": 5.04, "below_conduction_band_eV": 0.25}]}}, "DD-RSH-CAM": {"method": {"name": "DD-RSH-CAM supercell at one k-point, with the atoms relaxed from where r²SCAN left them after a search in PBEsol, and from the structures that were supplied afterwards, and corrected for its size, with r²SCAN's changes of energy in a larger supercell of 144 atoms", "program": "Our DFT code, after the semilocal runs in VASP 6.6.1, with our own scripts for the search, the relaxations and the size correction", "known_error": "As it's run here, against 16 measured levels of s and p elements on a site (13 in Si or Ge), this method was 0.10 eV off on average, or 10% of the gap (42% at worst), and mostly too high, where guessing mid-gap is 31% off. That passed our mark. It gave no value for 2 more. The tests of the method as it's run here weren't blind: the calculation, and our rules for which values count, were refined after results on those cases had been seen, though nothing was fitted to them."}, "values": {"host_band_gap_eV": 6.33, "stable_charges": [8, 6, 4, 2, 0, -1, -2], "further_charges_may_be_stable": true, "transition_levels": [{"charges": "+8/+6", "above_valence_band_eV": 1.36, "below_conduction_band_eV": 4.97}, {"charges": "+6/+4", "above_valence_band_eV": 1.72, "below_conduction_band_eV": 4.6}, {"charges": "+4/+2", "above_valence_band_eV": 2.47, "below_conduction_band_eV": 3.86}, {"charges": "+2/0", "above_valence_band_eV": 3.08, "below_conduction_band_eV": 3.24}, {"charges": "0/-1", "above_valence_band_eV": 5.75, "below_conduction_band_eV": 0.58}, {"charges": "-1/-2", "above_valence_band_eV": 6.07, "below_conduction_band_eV": 0.25}]}}}, "formation_energy_from_the_elements_in_mid_gap": {"about": "The guest comes from its element at 0 K, and any atom that it replaces returns to its own, so no compound limits their chemical potentials. The Fermi level is in the middle of HSE06's gap, and each method has its own lowest charge there. The elements have r²SCAN's structures and magnetic orders in each method, but for weak moments and moves worth under 0.05 eV, and any change that r²SCAN found in a larger supercell is added in each. Unless it's noted otherwise, the r²SCAN and rev-vdW-DF2 values are VASP's, shifted by our DFT code's difference from it on single points in r²SCAN. The HSE06 value comes from the same code and supercells as its levels, with no dispersion forces. The rev-vdW-DF2 value comes from single points in VASP on r²SCAN's structures and spins, at each charge within 0.5 eV of the lowest in r²SCAN. HSE06's and rev-vdW-DF2's formation energies haven't been checked against measurements.", "r²SCAN": {"program": "VASP, shifted towards our DFT code", "charge": 0, "energy_eV": 6.31}, "HSE06": {"program": "our DFT code", "charge": 0, "energy_eV": 6.18, "by_charge_with_fermi_level_at_valence_band_top_eV": {"+8": -5.17, "+6": -4.18, "+4": -2.15, "+2": 1.38, "0": 6.18, "−1": 11.21}}, "rev-vdW-DF2": {"program": "VASP, shifted towards our DFT code", "charge": 0, "energy_eV": 6.15}, "agreement": {"on_the_sign": "they agree", "spread_eV": 0.16, "spread_as_percent_of_the_mean_size": 3}}, "explaining_quantities": {"about": "These are for the first supercell, and the charges that came out stable, except those whose energy is only an estimate. Each functional relaxes from the last one's structure, and stops once it's predicted to gain under 8 meV more (16 in r²SCAN, after its first step), so distances may be a few hundredths of an Å off its own minimum, or still the last one's. One k-point can split bonds that should be equal, by as much as 6% for a soft centre in a narrow gap, and so a splitting of that size doesn't show a real distortion. A guest's move off its site may be false too. Orbitals are Kohn–Sham ones at the supercell's one k-point, which misses the band edges, and count from that functional's own valence-band top with no correction for the cell's charge, so they aren't transition levels. The nearest atoms needn't all be bonded.", "host_band_edges_on_r²SCAN's_structure_with_the_mean_potentials_aligned": {"r²SCAN": {"valence_band_top_eV": 0.0, "conduction_band_bottom_eV": 4.15}, "HSE06": {"valence_band_top_eV": -0.7, "conduction_band_bottom_eV": 4.51}}, "host_static_permittivity_in_r²SCAN_principal_values": [16.5, 21.0, 22.8], "r²SCAN": {"moments_and_shares": "within VASP's atomic spheres", "nearest_atoms_of_the_replaced_atom_Å": {"Zr": [2.05, 2.07, 2.16], "O": [2.55]}, "by_charge": {"+8": {"nearest_atoms_Å": {"O": [1.74, 1.76, 1.76, 1.82, 1.84, 1.9]}, "guest_off_its_site_Å": 2.58, "largest_move_of_a_host_atom_Å": 1.49, "the_cell's_moment_μB": 0, "highest_filled_orbital": {"eV": -0.13, "percent_on_the_guest": 0}, "lowest_empty_orbital": {"eV": 2.69, "percent_on_the_guest": 28}}, "+6": {"nearest_atoms_Å": {"O": [1.75, 1.79, 1.86, 1.89]}, "guest_off_its_site_Å": 1.86, "largest_move_of_a_host_atom_Å": 0.79, "the_cell's_moment_μB": 0, "highest_filled_orbital": {"eV": -0.15, "percent_on_the_guest": 0}, "lowest_empty_orbital": {"eV": 3.18, "percent_on_the_guest": 30}}, "+4": {"nearest_atoms_Å": {"O": [1.81, 1.93], "Zr": [2.6]}, "guest_off_its_site_Å": 1.87, "largest_move_of_a_host_atom_Å": 0.43, "the_cell's_moment_μB": 0, "highest_filled_orbital": {"eV": 0.32, "percent_on_the_guest": 34}, "lowest_empty_orbital": {"eV": 2.94, "percent_on_the_guest": 28}}, "+2": {"no_atom_moved_in_this_functional": true, "nearest_atoms_Å": {"O": [1.97, 2.2, 2.63], "Zr": [2.52]}, "guest_off_its_site_Å": 1.47, "largest_move_of_a_host_atom_Å": 0.4, "the_cell's_moment_μB": 0, "highest_filled_orbital": {"eV": 0.85, "percent_on_the_guest": 40}, "lowest_empty_orbital": {"eV": 3.74, "percent_on_the_guest": 30}}, "0": {"nearest_atoms_Å": {"Zr": [2.47, 2.47, 2.7, 2.9], "O": [2.71, 2.78, 2.8, 2.84, 2.92, 2.93, 2.93, 3.04]}, "guest_off_its_site_Å": 0.88, "largest_move_of_a_host_atom_Å": 0.48, "the_cell's_moment_μB": 0, "highest_filled_orbital": {"eV": 1.06, "percent_on_the_guest": 45}, "lowest_empty_orbital": {"eV": 4.24, "percent_on_the_guest": 0}}, "-2": {"nearest_atoms_Å": {"Zr": [2.45, 2.54, 2.68, 2.75], "O": [2.62, 2.68, 2.72, 2.78, 2.96, 3.04]}, "guest_off_its_site_Å": 1.19, "largest_move_of_a_host_atom_Å": 0.69, "the_cell's_moment_μB": 0, "highest_filled_orbital": {"eV": 3.8, "percent_on_the_guest": 3}, "lowest_empty_orbital": {"eV": 4.32, "percent_on_the_guest": 0}}}}, "HSE06": {"moments_and_shares": "Hirshfeld's and Voronoi's, in our DFT code", "nearest_atoms_of_the_replaced_atom_Å": {"Zr": [2.06, 2.06, 2.15], "O": [2.54]}, "by_charge": {"+8": {"nearest_atoms_Å": {"O": [1.72, 1.74, 1.74, 1.8, 1.81, 1.86]}, "guest_off_its_site_Å": 2.59, "largest_move_of_a_host_atom_Å": 1.47, "the_cell's_moment_μB": 0, "highest_filled_orbital": {"eV": -0.14, "percent_on_the_guest": 0}, "lowest_empty_orbital": {"eV": 4.28, "percent_on_the_guest": 20}}, "+6": {"nearest_atoms_Å": {"O": [1.72, 1.75, 1.85, 1.88]}, "guest_off_its_site_Å": 1.85, "largest_move_of_a_host_atom_Å": 0.85, "the_cell's_moment_μB": 0, "highest_filled_orbital": {"eV": -0.15, "percent_on_the_guest": 0}, "lowest_empty_orbital": {"eV": 4.45, "percent_on_the_guest": 25}}, "+4": {"nearest_atoms_Å": {"O": [1.77, 1.92, 2.0], "Zr": [2.59]}, "guest_off_its_site_Å": 1.87, "largest_move_of_a_host_atom_Å": 0.43, "the_cell's_moment_μB": 0, "highest_filled_orbital": {"eV": 0.54, "percent_on_the_guest": 38}, "lowest_empty_orbital": {"eV": 4.21, "percent_on_the_guest": 26}}, "+2": {"nearest_atoms_Å": {"O": [1.94, 2.2], "Zr": [2.52, 2.62]}, "guest_off_its_site_Å": 1.48, "largest_move_of_a_host_atom_Å": 0.41, "the_cell's_moment_μB": 0, "highest_filled_orbital": {"eV": 1.11, "percent_on_the_guest": 43}, "lowest_empty_orbital": {"eV": 5.02, "percent_on_the_guest": 26}}, "0": {"nearest_atoms_Å": {"Zr": [2.48, 2.49, 2.69, 2.9], "O": [2.69, 2.78, 2.79, 2.83, 2.92, 2.92, 2.92, 3.06]}, "guest_off_its_site_Å": 0.89, "largest_move_of_a_host_atom_Å": 0.47, "the_cell's_moment_μB": 0, "highest_filled_orbital": {"eV": 1.36, "percent_on_the_guest": 49}, "lowest_empty_orbital": {"eV": 5.35, "percent_on_the_guest": 2}}, "-1": {"nearest_atoms_Å": {"Zr": [2.47, 2.5, 2.67, 2.93], "O": [2.68, 2.76, 2.79, 2.86, 2.92, 2.94, 2.97, 3.05]}, "guest_off_its_site_Å": 0.86, "largest_move_of_a_host_atom_Å": 0.44, "the_cell's_moment_μB": 1, "moment_on_the_guest_μB": 0.02, "highest_filled_orbital": {"eV": 4.36, "percent_on_the_guest": 2}, "lowest_empty_orbital": {"eV": 5.38, "percent_on_the_guest": 1}}}}, "DD-RSH-CAM": {"moments_and_shares": "Hirshfeld's and Voronoi's, in our DFT code", "nearest_atoms_of_the_replaced_atom_Å": {"Zr": [2.05, 2.07, 2.14], "O": [2.53, 2.56]}, "by_charge": {"+8": {"nearest_atoms_Å": {"O": [1.71, 1.73, 1.73, 1.79, 1.79, 1.84]}, "guest_off_its_site_Å": 2.63, "largest_move_of_a_host_atom_Å": 1.42, "the_cell's_moment_μB": 0, "highest_filled_orbital": {"eV": -0.14, "percent_on_the_guest": 0}, "lowest_empty_orbital": {"eV": 5.67, "percent_on_the_guest": 18}}, "+6": {"nearest_atoms_Å": {"O": [1.7, 1.72, 1.83, 1.89], "Zr": [2.66]}, "guest_off_its_site_Å": 1.81, "largest_move_of_a_host_atom_Å": 0.91, "the_cell's_moment_μB": 0, "highest_filled_orbital": {"eV": -0.15, "percent_on_the_guest": 0}, "lowest_empty_orbital": {"eV": 5.47, "percent_on_the_guest": 24}}, "+4": {"nearest_atoms_Å": {"O": [1.75, 1.91, 1.99], "Zr": [2.6, 2.63]}, "guest_off_its_site_Å": 1.84, "largest_move_of_a_host_atom_Å": 0.43, "the_cell's_moment_μB": 0, "highest_filled_orbital": {"eV": 0.79, "percent_on_the_guest": 41}, "lowest_empty_orbital": {"eV": 5.28, "percent_on_the_guest": 25}}, "+2": {"nearest_atoms_Å": {"O": [1.85, 2.38, 2.64], "Zr": [2.53, 2.66]}, "guest_off_its_site_Å": 1.4, "largest_move_of_a_host_atom_Å": 0.44, "the_cell's_moment_μB": 0, "highest_filled_orbital": {"eV": 1.31, "percent_on_the_guest": 47}, "lowest_empty_orbital": {"eV": 5.95, "percent_on_the_guest": 28}}, "0": {"nearest_atoms_Å": {"Zr": [2.49, 2.49, 2.69, 2.93], "O": [2.69, 2.76, 2.77, 2.85, 2.9, 2.92, 2.95, 3.06]}, "guest_off_its_site_Å": 0.91, "largest_move_of_a_host_atom_Å": 0.49, "the_cell's_moment_μB": 0, "highest_filled_orbital": {"eV": 1.63, "percent_on_the_guest": 52}, "lowest_empty_orbital": {"eV": 6.38, "percent_on_the_guest": 2}}, "-1": {"nearest_atoms_Å": {"Zr": [2.48, 2.49, 2.68, 2.94], "O": [2.68, 2.75, 2.79, 2.87, 2.91, 2.94, 2.99, 3.06]}, "guest_off_its_site_Å": 0.89, "largest_move_of_a_host_atom_Å": 0.48, "the_cell's_moment_μB": 1, "moment_on_the_guest_μB": 0.02, "highest_filled_orbital": {"eV": 4.72, "percent_on_the_guest": 2}, "lowest_empty_orbital": {"eV": 6.4, "percent_on_the_guest": 1}}, "-2": {"nearest_atoms_Å": {"Zr": [2.48, 2.54, 2.67, 2.72], "O": [2.61, 2.67, 2.73, 2.8, 2.93, 3.02]}, "guest_off_its_site_Å": 1.16, "largest_move_of_a_host_atom_Å": 0.61, "the_cell's_moment_μB": 0, "highest_filled_orbital": {"eV": 4.8, "percent_on_the_guest": 7}, "lowest_empty_orbital": {"eV": 6.5, "percent_on_the_guest": 1}}}}}, "structure": {"host": {"relaxed_in": "r²SCAN", "relaxed_by": "our DFT code", "cell": {"a": 5.153, "b": 5.225, "c": 5.33, "beta": 99.41}, "sites": [["Zr", "4e", 0.2239, 0.0421, 0.2903], ["O", "4e", 0.0504, 0.7427, 0.5221], ["O", "4e", 0.4311, 0.167, 0.6554]], "starting_structure": "a measured one from the Crystallography Open Database"}, "defect_in_r²SCAN": {"supercell_vectors_Å": [[6.014, -5.225, -5.27], [6.014, 5.225, -5.27], [3.43, 0.0, 10.51]], "the_16_nearest_atoms_from_the_guest_by_charge_Å": {"+8": [["O", -0.77, -0.61, -1.44], ["O", -0.79, -1.15, 1.06], ["O", -1.21, 1.26, 0.19], ["O", 1.06, 1.13, -0.95], ["O", 0.84, 0.73, 1.46], ["O", 1.41, -1.23, -0.34], ["Zr", 1.08, -0.46, -2.48], ["Zr", 0.46, 2.78, 0.56], ["Zr", -2.79, -0.12, 1.02], ["Zr", 2.84, -0.18, 1.07], ["Zr", 0.48, -2.98, 0.73], ["O", 1.47, -1.74, 2.22], ["Zr", 0.0, -0.55, 3.22], ["O", -1.7, 0.58, 2.73], ["Zr", -2.2, 2.32, -1.6], ["O", -3.23, -1.55, -0.42]], "+6": [["O", 0.35, 1.54, -0.75], ["O", 1.63, -0.76, 0.06], ["O", -0.1, -0.7, -1.72], ["O", 0.08, 0.95, 1.63], ["Zr", -2.08, -0.01, 1.69], ["Zr", 1.94, 0.43, -1.86], ["O", -2.37, 1.37, 0.1], ["O", -2.67, -1.21, -0.05], ["Zr", -1.41, -2.45, -1.28], ["O", 2.81, 1.47, -0.05], ["Zr", 1.33, 2.67, 1.09], ["O", 0.36, -3.22, -0.68], ["O", -0.87, -0.89, 3.09], ["Zr", 1.37, -2.8, 1.18], ["O", 1.88, -1.26, 2.51], ["Zr", -1.41, 2.98, -1.15]], "+4": [["O", 0.22, 1.56, -0.89], ["O", -0.15, 1.06, 1.61], ["O", -0.1, -0.8, -1.85], ["Zr", -2.12, -0.03, 1.5], ["Zr", 1.87, 0.22, -1.85], ["O", 2.44, -1.29, -0.39], ["O", -2.51, 1.38, -0.03], ["Zr", 1.27, 2.6, 0.94], ["O", 2.72, 1.36, -0.16], ["O", -2.76, -1.26, -0.21], ["O", 1.82, -1.26, 2.22], ["Zr", -1.44, -2.46, -1.41], ["O", -0.92, -0.98, 2.9], ["Zr", 1.4, -2.84, 0.94], ["O", 0.34, -3.3, -0.85], ["Zr", -1.45, 2.95, -1.3]], "+2": [["O", -0.09, 1.31, 1.47], ["O", -0.09, -0.55, -2.13], ["Zr", -2.12, 0.38, 1.31], ["O", 2.44, -0.81, -0.51], ["Zr", 1.67, 0.72, -1.9], ["O", 0.51, 2.41, -1.28], ["Zr", 1.31, -2.39, 0.78], ["Zr", -1.47, -2.03, -1.54], ["O", 1.84, -0.87, 2.16], ["O", -2.86, -0.83, -0.37], ["O", -2.5, 1.81, -0.19], ["O", 0.32, -2.93, -1.03], ["O", -1.01, -0.49, 2.93], ["Zr", 1.21, 2.95, 0.72], ["O", 2.75, 1.76, -0.24], ["Zr", 0.74, 0.65, 3.41]], "0": [["Zr", -1.05, 2.23, 0.11], ["Zr", 2.33, -0.73, -0.39], ["Zr", -0.46, -0.24, -2.64], ["O", 1.13, -2.46, 0.18], ["O", -2.02, 0.99, -1.64], ["O", -0.33, 1.63, 2.25], ["O", -1.59, -1.84, -1.46], ["Zr", -1.28, -0.17, 2.6], ["O", -2.03, -1.69, 1.24], ["O", -2.58, 0.93, 1.04], ["O", 1.34, -1.21, -2.31], ["O", 2.74, 0.83, 1.02], ["O", 0.83, 3.01, 0.29], ["O", 0.48, -1.25, 2.86], ["Zr", -3.08, -0.62, -0.4], ["Zr", -0.82, -3.23, 0.0]], "-2": [["Zr", -2.08, 0.64, 1.12], ["Zr", 1.19, -2.17, 0.56], ["O", 2.44, -0.55, -0.77], ["Zr", -1.43, -1.58, -1.62], ["O", -0.09, -0.31, -2.66], ["O", -0.43, 2.15, 1.61], ["Zr", 1.49, 0.95, -2.1], ["O", 1.84, -0.65, 1.98], ["O", 0.32, 2.57, -1.42], ["O", 0.25, -2.76, -1.25], ["O", -1.16, -0.04, 2.94], ["O", -3.07, -0.46, -0.66], ["Zr", 1.02, 3.12, 0.54], ["O", -2.57, 2.12, -0.39], ["Zr", 0.6, 1.02, 3.15], ["O", 2.67, 2.05, -0.45]]}}}, "notes": {"on all the methods": ["Charges from +8 to −2 were calculated, in a supercell of 72 atoms whose images lie 9.6 Å apart. There, at one mean-value k-point, away from Γ, VASP relaxed 235 defect structures with PBEsol, and then, with r²SCAN, the best at each charge that the defect held. A relaxation stops, often at its first step in the second functional, once it is predicted to gain under 4 meV more in the first or 8 meV in the second (16 after its first step), and that gain is counted. One that runs out of steps may have up to 50 meV left. The size correction (after Kumagai and Oba) uses a static permittivity of 17 to 23 by axis. Of the structures in PBEsol, 92 began from random distortions on the reported site, at charges of +6, +5, +4, +3, +2, +1, 0, −1 and −2, and 22 of these came to no usable end. Where PBEsol left other forms near the best there, the lowest few were relaxed in r²SCAN too. Last, twelve in PBEsol began from the best structure of a nearby charge. That stage found no clearly lower state that is counted. Since the first supercell's size can decide between close structures, two more of them, at charges of +6 and +2, were relaxed in r²SCAN in a larger one too. No clearly lower state came of that. After all that, three more structures on the reported site were supplied, since other runs of ours suggested a lower state or a further stable charge. At +8, +7 and −1 there were three from a separate search of ours for the same defect, in r²SCAN and HSE06, whose moves of the atoms were copied from a wider supercell. Each was relaxed in r²SCAN in the first supercell and, if it was sound there, in the larger one, which decides. That lowered r²SCAN's own state by 0.12 eV at −1. At +8 and +7 it gave the only state that the defect holds by itself in r²SCAN. This study's search in PBEsol hadn't reached +8 and +7. No such find was supplied at other charges, whose changes in the larger supercell stay as they were. Any other site is compared with this one as it was before those finds. Each of two sites of O had its own search through the charges. The numbers here are for the site O2, on which the defect costs least in r²SCAN, to within 0.1 eV, in mid-gap.", "The levels on the other site are only for information, and are from r²SCAN's energies in the first supercell, counted from HSE06's valence-band top. On O1 it costs 0.86 eV more in mid-gap, and has (+6/+4) at 0.62 eV; (+4/0) at 2.17 eV.", "An electron that might trap itself beside it wasn't sought.", "Only the nearest neighbours are listed, so longer bonds may be left out.", "An element's sites are numbered in the order in which the structure lists them.", "Every value leaves out spin–orbit coupling, which in r²SCAN hardly changes the host's gap.", "The host was relaxed with its symmetry kept. On a coarser k-mesh that both codes took, VASP's gap with the supercell's PAW files differs from our DFT code's in HSE06 by +0.003 eV (+0.1%), and in DD-RSH-CAM by +0.014 eV (+0.2%).", "DD-RSH-CAM's share of exact exchange comes from the electronic permittivity in r²SCAN, and wasn't made self-consistent. Fitted to the screening in the random-phase approximation on r²SCAN's bands, its inverse range is 1.47 Å⁻¹.", "The search can still miss a lower structure. In 91 settled defects of a random sample, twelve further random starting structures at each charge that they held lowered the least energy at some Fermi level by over 0.1 eV in 11, in r²SCAN's first supercell. The median of those falls was 0.4 eV (17% of the gap), and the largest 1.9 eV. Counting unstable charges too, 27 of 424 states fell by over 0.1 eV. This record's values include no such further random structures.", "To scale any error here, 0.1 eV is 1.9% of this crystal's gap in HSE06. The tests and other runs of ours that the methods' notes cite mostly used earlier builds of the programs."], "on r²SCAN": ["Aligned by the mean electrostatic potential, HSE06's valence-band top lies 0.70 eV below r²SCAN's, and its conduction-band bottom 0.36 eV above r²SCAN's, whose gap is 4.15 eV with the supercell's settings. Unless it is said below, a deep level stays put while those edges move, so its depth changes by that edge's shift.", "With r²SCAN, VASP also relaxed the states that are stable or nearly so in a larger supercell, of 144 atoms whose images lie 12.5 Å apart, and corrected them likewise. That changed their energies by +0.52 eV at +8, +0.39 eV at +7, +0.18 eV at +6, +0.19 eV at +5, +0.11 eV at +4, +0.03 eV at +3, +0.03 eV at +2, +0.04 eV at +1, −0.01 eV at 0, −0.03 eV at −1 and +0.09 eV at −2. The results include those changes, while the structures and the relaxation that follows a capture are the first cell's. Any other charge takes the change of the nearest one that was repeated. Counting from the valence-band top, the first cell alone gave (+8/+6) at 0.38 eV; (+6/+4) at 0.89 eV; (+4/+2) at 1.68 eV; (+2/0) at 2.28 eV; (0/−2) at 5.12 eV. A still larger cell might move (+8/+6) by up to as much again, either way.", "The level (+8/+6) takes more than one electron at once (negative U), and there the charge +7 lies 0.61 eV higher. The level (+6/+4) takes more than one electron at once (negative U), and there the charge +5 lies 0.32 eV higher. The level (+4/+2) takes more than one electron at once (negative U), and there the charge +3 lies 0.24 eV higher. The level (+2/0) takes more than one electron at once (negative U), and there the charge +1 lies 0.25 eV higher. The level (0/−2) takes more than one electron at once, but there the charge −1 lies 0.08 eV higher, so near that a negative U isn't shown.", "At a charge of 0, it has 4 Zr at 2.47 to 2.90 Å and 7 O at 2.71 to 2.93 Å, where O had 3 Zr at 2.05 to 2.16 Å and 5 O at 2.55 to 2.97 Å, and lies 0.9 Å off the site. At a charge of +2, it has 2 O at 1.97 to 2.20 Å, where O had 3 Zr at 2.05 to 2.16 Å (of which 3 Zr are now 2.52 to 2.94 Å away), and lies 1.5 Å off the site. At a charge of −2, it has 4 Zr at 2.45 to 2.75 Å and 5 O at 2.62 to 2.96 Å, where O had 3 Zr at 2.05 to 2.16 Å and 3 O at 2.80 to 2.96 Å, and lies 1.2 Å off the site. At a charge of +6, it has 4 O at 1.75 to 1.89 Å, where O had 3 Zr at 2.05 to 2.16 Å (of which 3 Zr are now 2.68 to 3.34 Å away), and lies 1.9 Å off the site, and one O atom has moved 0.8 Å towards the defect's site.", "At a charge of +2 the defect can capture an electron from the conduction-band bottom, which frees 2.69 eV. The atoms then rearrange, by 16.1 amu^½ Å in mass-weighted distance, and give 2.10 eV to phonons, so the emission peaks at 0.59 eV. Of that relaxation, 0.31 eV is the correction for the cell's size, mostly for the ions' polarisation beyond it. The motion and its forces are only those within the cell. An atom moves by 1.5 Å or more, even to the nearest copy of the final structure. Any error in HSE06's gap passes into these energies. This capture is at the level (+2/+1), 2.52 eV above the valence-band top and 2.69 eV below the conduction-band bottom. That isn't among the levels above, since the state at a charge of +1 misses being stable by 0.25 eV where it comes nearest. In that state, with one unpaired electron and 65% of the atoms' spin on one Se and one O, it has 4 Zr at 2.50 to 2.94 Å and 9 O at 2.52 to 3.01 Å, where O had 3 Zr at 2.05 to 2.16 Å and 4 O at 2.55 to 2.97 Å, and lies 1.1 Å off the site. With the atoms held, the captured electron's level lies near its band as the supercell's own run has that, which needn't be at the edge from which these energies count. So it may be mixed with that band's states, which would weaken the forces, and the phonons' energy, the Huang–Rhys factor and any emission's width aren't settled. One pair of parabolas doesn't describe so long a move, so the phonons' energy, the Huang–Rhys factor and the barrier can't be trusted. By these energies so much of what the capture frees goes to phonons that it would hardly give light, so its peak is only for information. In our tests of an earlier version of this method in GaN, emission peaks were 0.15 to 0.9 eV too low, or 4 to 26% of its gap.", "That near the valence-band top, and at so high a charge, (+8/+6) may not lie in the gap at all, given the error of the correction for the cell's size. That near the conduction-band bottom, and at so high a charge, (0/−2) may not lie in the gap at all, given the error of the correction for the cell's size. At a charge of +8 the correction for the cell's size is 6.5 eV. It takes the charge as a point, and hasn't been tested here at so high a charge, so what rests on that state is less sure than usual. The study stops at a charge of +8, though the defect may have more electrons to lose. So a level may be missing, and the formation energy too high where the Fermi level is low.", "O₂ is taken as no richer than at 1000 K and 1 bar, and all else is at 0 K. With the Fermi level less than 1.19 eV above the valence-band top its energy is below zero, so it would form until it had pushed the Fermi level back.", "The size correction reaches 6.5 eV in the first supercell, so the energy at a charge of +8, +7, +6, +5 and +4 is less sure. The level (+8/+6) lies inside r²SCAN's own valence band, and would leave the gap if it moved with that edge to HSE06's. The level (0/−2) lies inside r²SCAN's own conduction band, and would leave the gap if it moved with that edge to HSE06's. By this method, the last hole at a charge of +8 is bound hardly more deeply, if at all, than one that traps itself in the perfect crystal, which gains 0.38 eV with its self-interaction avoided. So it may belong or pass to the host, and that charge may not be stable. Its structure at a charge of +8 isn't described here, and may differ by bonds that are broken or made. HSE06 often makes so wide a gap too narrow, by a few tenths of an eV or, in the widest, by over 2 eV, so levels may lie further from one edge or both than is given, and one just inside the true gap may be missed. The edges' error also passes into the formation energies of charged states, and of those with a shallow or localised carrier.", "The chemical potentials rest on energies at 0 K in r²SCAN, by our DFT code, of the elements, the host and any competing phases, each relaxed within its symmetry and searched for lower magnetic states in small cells. Those phases were picked from lists of known and predicted crystals by earlier calculations and learned potentials' estimates, so one may have been missed. Unmeasured cells that seem to be only the host with a little of the guest weren't counted.", "The formation energy depends only on the difference between the two chemical potentials, and other pairs may give the same.", "Between the charges 0 and −2 this Se's Bader charge changes by only 0.13 e, so the carriers that make that difference probably lie mostly on the host's atoms."], "on HSE06": ["Our DFT code then relaxed the perfect cell and twelve of the defect's structures in HSE06, on the same lattice. The perfect cell's atoms moved by up to 0.01 Å, which gained 0.04 eV, and the defect's structures were given the same moves beforehand. The valence-band top and the gap of 5.29 eV are HSE06's by our DFT code for the crystal's own cell, whose atoms were relaxed likewise, but on a k-mesh and with its symmetry kept. That widened the gap by 0.08 eV.", "At each structure's end our DFT code searched for a lower electronic state, with the net spin free. The atoms were held in that search, so it can miss a state that is lower only once they have moved. For the states that count it found none more than 0.03 eV lower.", "Last, this hybrid relaxed the defect straight from each supplied structure. At +8, +7 and −1 that gave the state that counts, whose gain on relaxing is from there.", "With r²SCAN, VASP also relaxed the states that are stable or nearly so in a larger supercell, of 144 atoms whose images lie 12.5 Å apart, and corrected them likewise. That changed their energies by +0.52 eV at +8, +0.39 eV at +7, +0.18 eV at +6, +0.19 eV at +5, +0.11 eV at +4, +0.03 eV at +3, +0.03 eV at +2, +0.04 eV at +1, −0.01 eV at 0, −0.03 eV at −1 and +0.09 eV at −2. HSE06 wasn't run in that cell, and its energies at those charges are given the same changes. A still larger cell might move a level by up to as much again, either way. Any other charge takes the change of the nearest one that was repeated.", "As the Fermi level rises through the gap, the defect's charge goes from +8 to +6, then +4, then +2, then 0, then −1. (+8/+6) lies 0.50 eV above the valence-band top and 4.79 eV below the conduction-band bottom. It takes more than one electron at once (negative U), and there the charge +7 lies 0.76 eV higher. (+6/+4) lies 1.01 eV above the valence-band top and 4.28 eV below the conduction-band bottom. It takes more than one electron at once (negative U), and there the charge +5 lies 0.52 eV higher. (+4/+2) lies 1.77 eV above the valence-band top and 3.52 eV below the conduction-band bottom. It takes more than one electron at once (negative U), and there the charge +3 lies 0.36 eV higher. (+2/0) lies 2.40 eV above the valence-band top and 2.89 eV below the conduction-band bottom. It takes more than one electron at once (negative U), and there the charge +1 lies 0.40 eV higher. (0/−1) lies 5.04 eV above the valence-band top and 0.25 eV below the conduction-band bottom.", "Counting from the valence-band top, the study from r²SCAN's energies, in HSE06's gap of 5.21 eV on r²SCAN's structure, has (+8/+6) at 0.21 eV; (+6/+4) at 0.86 eV; (+4/+2) at 1.64 eV; (+2/0) at 2.26 eV; (0/−2) at 5.17 eV.", "At a charge of 0, it has 4 Zr at 2.48 to 2.90 Å and 7 O at 2.69 to 2.92 Å, where O had 3 Zr at 2.05 to 2.15 Å and 5 O at 2.54 to 2.98 Å, and lies 0.9 Å off the site. At a charge of −1, with one unpaired electron and 39% of the atoms' spin on one Zr, it has 4 Zr at 2.47 to 2.93 Å and 7 O at 2.68 to 2.97 Å, where O had 3 Zr at 2.05 to 2.15 Å and 5 O at 2.54 to 2.98 Å, and lies 0.9 Å off the site. At a charge of +2, it has 2 O at 1.94 to 2.20 Å, where O had 3 Zr at 2.05 to 2.15 Å (of which 3 Zr are now 2.52 to 2.97 Å away), and lies 1.5 Å off the site. At a charge of +4, it has 3 O at 1.77 to 2.00 Å, where O had 3 Zr at 2.05 to 2.15 Å (of which 3 Zr are now 2.59 to 3.33 Å away), and lies 1.9 Å off the site. At a charge of +6, it has 4 O at 1.72 to 1.88 Å, where O had 3 Zr at 2.05 to 2.15 Å (of which 3 Zr are now 2.67 to 3.35 Å away), and lies 1.8 Å off the site, and one O atom has moved 0.9 Å towards the defect's site.", "At a charge of −2 it can rearrange, but the best such structure that was found misses being stable by 0.19 eV where it comes nearest: it has 4 Zr at 2.46 to 2.72 Å and 5 O at 2.61 to 2.94 Å, where O had 3 Zr at 2.05 to 2.15 Å and 3 O at 2.80 to 2.97 Å, and lies 1.2 Å off the site.", "The defect's own relaxation in HSE06 gained 1.84 eV at +8, 1.36 eV at +7, 0.08 eV at +6, 0.04 eV at +5, 0.03 eV at +4, 0.04 eV at +3, 0.03 eV at +2, 0.03 eV at +1, 0.03 eV at 0, 0.36 eV at −1 and 0.04 eV at −2.", "The following capture's numbers are only for information, and aren't settled, since one of its two states isn't counted as stable. At a charge of +1 the defect can capture a hole from the valence-band top, which frees 2.80 eV. Of that relaxation, 0.28 eV is the correction for the cell's size, mostly for the ions' polarisation beyond it. The motion and its forces are only those within the cell. An atom moves by 1.5 Å or more, even to the nearest copy of the final structure. By the forces that set off that motion, the phonons' mean energy is 34 meV, and so the Huang–Rhys factor is 59. That makes the band 0.61 eV wide at half its height in the cold, and 0.81 eV at 300 K. The two states' parabolas cross 0.08 eV up, which is the classical barrier to capture without light. Any error in HSE06's gap passes into these energies. This capture is at the level (+2/+1), 2.80 eV above the valence-band top and 2.49 eV below the conduction-band bottom. That isn't among the levels above, since the state at a charge of +1 misses being stable by 0.40 eV where it comes nearest. In that state, with one unpaired electron and 49% of the atoms' spin on one Se, it has 8 O at 2.47 to 2.97 Å and 4 Zr at 2.52 to 2.97 Å, where O had 3 Zr at 2.05 to 2.15 Å and 3 O at 2.54 to 2.98 Å, and lies 1.1 Å off the site.", "At a charge of +8 the correction for the cell's size is 4.6 eV. It takes the charge as a point, and hasn't been tested here at so high a charge, so what rests on that state is less sure than usual. The study stops at a charge of +8, though the defect may have more electrons to lose. So a level may be missing where the Fermi level is low.", "In the study in r²SCAN, the last hole at a charge of +8 is bound hardly more deeply, if at all, than one that traps itself in the perfect crystal, which gains 0.38 eV with its self-interaction avoided. So it may belong or pass to the host, and that charge may not be stable. HSE06 often makes so wide a gap too narrow, by a few tenths of an eV or, in the widest, by over 2 eV, so levels may lie further from one edge or both than is given, and one just inside the true gap may be missed."], "on DD-RSH-CAM": ["Our DFT code then relaxed the perfect cell and twelve of the defect's structures in DD-RSH-CAM, on the same lattice. The perfect cell's atoms moved by up to 0.06 Å, which gained 0.17 eV, and the defect's structures were given the same moves beforehand. The valence-band top and the gap of 6.33 eV are DD-RSH-CAM's by our DFT code for the crystal's own cell, whose atoms were relaxed likewise, but on a k-mesh and with its symmetry kept. That widened the gap by 0.17 eV. DD-RSH-CAM's share of exact exchange falls from 100% at short range to 21% at long range, which is the inverse of the crystal's electronic permittivity, and is half way between at 0.3 Å. Where a band edge is made of d levels whose shell isn't full, DD-RSH-CAM's gap can be far too wide: by 1 to 3 eV in the monoxides from MnO to NiO (Liu et al., 2020, J. Phys.: Condens. Matter 32, 015502). In our tests it is 0.7 eV too wide in TiO₂, whose shell is empty, and in LiCoO₂, whose cobalt has no moment, it is 6.5 eV where HSE06 gives 4.2.", "At each structure's end our DFT code searched for a lower electronic state, with the net spin free. The atoms were held in that search, so it can miss a state that is lower only once they have moved. For the states that count it found none more than 0.03 eV lower.", "Last, this hybrid relaxed the defect straight from each supplied structure. At +8, +7 and −1 that gave the state that counts, whose gain on relaxing is from there.", "With r²SCAN, VASP also relaxed the states that are stable or nearly so in a larger supercell, of 144 atoms whose images lie 12.5 Å apart, and corrected them likewise. That changed their energies by +0.52 eV at +8, +0.39 eV at +7, +0.18 eV at +6, +0.19 eV at +5, +0.11 eV at +4, +0.03 eV at +3, +0.03 eV at +2, +0.04 eV at +1, −0.01 eV at 0, −0.03 eV at −1 and +0.09 eV at −2. DD-RSH-CAM wasn't run in that cell, and its energies at those charges are given the same changes. A still larger cell might move a level by up to as much again, either way. Any other charge takes the change of the nearest one that was repeated.", "As the Fermi level rises through the gap, the defect's charge goes from +8 to +6, then +4, then +2, then 0, then −1, then −2. (+8/+6) lies 1.36 eV above the valence-band top and 4.97 eV below the conduction-band bottom. It takes more than one electron at once (negative U), and there the charge +7 lies 0.87 eV higher. (+6/+4) lies 1.72 eV above the valence-band top and 4.60 eV below the conduction-band bottom. It takes more than one electron at once (negative U), and there the charge +5 lies 0.63 eV higher. (+4/+2) lies 2.47 eV above the valence-band top and 3.86 eV below the conduction-band bottom. It takes more than one electron at once (negative U), and there the charge +3 lies 0.44 eV higher. (+2/0) lies 3.08 eV above the valence-band top and 3.24 eV below the conduction-band bottom. It takes more than one electron at once (negative U), and there the charge +1 lies 0.44 eV higher. (0/−1) lies 5.75 eV above the valence-band top and 0.58 eV below the conduction-band bottom. (−1/−2) lies 6.07 eV above the valence-band top and 0.25 eV below the conduction-band bottom.", "Counting from the valence-band top, the study from r²SCAN's energies, in HSE06's gap of 5.2 eV, has (+8/+6) at 0.21 eV; (+6/+4) at 0.86 eV; (+4/+2) at 1.64 eV; (+2/0) at 2.26 eV; (0/−2) at 5.17 eV. That puts (+8/+6) 5.00 eV, (+6/+4) 4.34 eV, (+4/+2) 3.57 eV, (+2/0) 2.94 eV and (0/−2) 0.04 eV below HSE06's conduction-band bottom.", "At a charge of 0, it has 4 Zr at 2.49 to 2.93 Å and 7 O at 2.69 to 2.95 Å, where O had 3 Zr at 2.05 to 2.14 Å and 5 O at 2.53 to 3.01 Å, and lies 0.9 Å off the site. At a charge of −1, with one unpaired electron and 42% of the atoms' spin on one Zr, it has 4 Zr at 2.48 to 2.94 Å and 7 O at 2.68 to 2.99 Å, where O had 3 Zr at 2.05 to 2.14 Å and 5 O at 2.53 to 3.01 Å, and lies 0.9 Å off the site. At a charge of +2, it has 1 O at 1.85 Å, where O had 3 Zr at 2.05 to 2.14 Å (of which 3 Zr are now 2.53 to 3.01 Å away), and lies 1.4 Å off the site. At a charge of −2, it has 4 Zr at 2.48 to 2.72 Å and 5 O at 2.61 to 2.93 Å, where O had 3 Zr at 2.05 to 2.14 Å and 3 O at 2.78 to 2.97 Å, and lies 1.2 Å off the site. At a charge of +4, it has 3 O at 1.75 to 1.99 Å, where O had 3 Zr at 2.05 to 2.14 Å (of which 3 Zr are now 2.60 to 3.35 Å away), and lies 1.8 Å off the site.", "The defect's own relaxation in DD-RSH-CAM gained 2.07 eV at +8, 1.59 eV at +7, 0.35 eV at +6, 0.26 eV at +5, 0.22 eV at +4, 0.17 eV at +3, 0.20 eV at +2, 0.11 eV at +1, 0.08 eV at 0, 0.42 eV at −1 and 0.10 eV at −2.", "The following capture's numbers are only for information, and aren't settled, since one of its two states isn't counted as stable. At a charge of +4 the defect can capture an electron from the conduction-band bottom, which frees 3.42 eV. The atoms then move, by 4.1 amu^½ Å in mass-weighted distance, and give 1.52 eV to phonons, so the emission peaks at 1.90 eV. Of that relaxation, 0.25 eV is the correction for the cell's size, mostly for the ions' polarisation beyond it. The motion and its forces are only those within the cell. By the forces that set off that motion, the phonons' mean energy is 53 meV, and so the Huang–Rhys factor is 29. That makes the band 0.67 eV wide at half its height in the cold, and 0.76 eV at 300 K. The two states' parabolas cross 0.59 eV up, which is the classical barrier to capture without light. Any error in DD-RSH-CAM's gap passes into these energies. This capture is at the level (+4/+3), 2.91 eV above the valence-band top and 3.42 eV below the conduction-band bottom. That isn't among the levels above, since the state at a charge of +3 misses being stable by 0.44 eV where it comes nearest. In that state, with one unpaired electron and 63% of the atoms' spin on one Se and one O, it has 2 O at 1.91 to 2.02 Å, where O had 3 Zr at 2.05 to 2.14 Å (of which 3 Zr are now 2.58 to 3.04 Å away), and lies 1.6 Å off the site.", "That near the conduction-band bottom, and at so high a charge, (−1/−2) may not lie in the gap at all, given the error of the correction for the cell's size. At a charge of +8 the correction for the cell's size is 4.5 eV. It takes the charge as a point, and hasn't been tested here at so high a charge, so what rests on that state is less sure than usual. The study stops at a charge of +8, though the defect may have more electrons to lose. So a level may be missing where the Fermi level is low.", "In the study in r²SCAN, the last hole at a charge of +8 is bound hardly more deeply, if at all, than one that traps itself in the perfect crystal, which gains 0.38 eV with its self-interaction avoided. So it may belong or pass to the host, and that charge may not be stable."]}, "run_times": ["HSE06 single point, with a search for lower states, in our DFT code (72 atoms): 295 s on 8 vCPUs (AMD EPYC).", "HSE06 relaxation, with a search for lower states, in our DFT code, 6 runs (72 atoms): 188 to 2,627 s each on 8 vCPUs (AMD EPYC, Intel Xeon).", "HSE06 band edges of the host in our DFT code (12 atoms): 12 s on 16 vCPUs (AMD EPYC).", "HSE06 relaxation of the host's own cell in our DFT code (12 atoms): 41 s on 8 vCPUs (AMD EPYC).", "HSE06 band edges of the host in our DFT code (12 atoms): 31 s on 8 vCPUs (Intel Xeon).", "HSE06 relaxation, with a search for lower states, in our DFT code, 9 runs (72 atoms): 17 to 25 s each on one H200.", "DD-RSH-CAM single point, with a search for lower states, in our DFT code (72 atoms): 439 s on 8 vCPUs (AMD EPYC).", "DD-RSH-CAM relaxation, with a search for lower states, in our DFT code, 5 runs (72 atoms): 479 to 2,307 s each on 8 vCPUs (AMD EPYC).", "DD-RSH-CAM band edges of the host in our DFT code (12 atoms): 20 s on 16 vCPUs (AMD EPYC).", "DD-RSH-CAM relaxation of the host's own cell in our DFT code (12 atoms): 230 s on 8 vCPUs (Intel Xeon).", "DD-RSH-CAM band edges of the host in our DFT code (12 atoms): 51 s on 8 vCPUs (AMD EPYC).", "DD-RSH-CAM relaxation, with a search for lower states, in our DFT code, 9 runs (72 atoms): 26 to 54 s each on one H200.", "HSE06 single point, with a search for lower states, in our DFT code (72 atoms): 10 s on one H200.", "DD-RSH-CAM single point, with a search for lower states, in our DFT code (72 atoms): 24 s on one H200.", "HSE06 single point of a reference in our DFT code, 2 runs (2 to 3 atoms): 10 to 26 s each on 8 vCPUs (AMD EPYC).", "r²SCAN single point, with a search for lower states, in our DFT code, 7 runs (72 atoms): 35 to 139 s each on 8 vCPUs (AMD EPYC, Intel Xeon).", "r²SCAN single point of a reference in our DFT code, 2 runs (2 to 3 atoms): 4 to 9 s each on 8 vCPUs (AMD EPYC).", "G₀W₀ of the host in our DFT code (12 atoms): 22 s on 16 vCPUs (AMD EPYC).", "G₀W₀ of a doped supercell in our DFT code, 4 runs (72 atoms): 42 to 66 s each on 16 vCPUs (AMD EPYC)."]}